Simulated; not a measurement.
{"formula": "Mg2NbN3", "space_group": "C2/c", "property": "point defect", "of": {"defect": "N vacancy", "site": ["N", "8f", 0.1563, 0.4303, 0.0736]}, "method": {"name": "DD-RSH-CAM supercell at one k-point, with the atoms held where r²SCAN left them after a search in PBEsol, and corrected for its size", "program": "VASP 6.6.1, with our DFT code for the band gap and the permittivities, and pydefect 0.10.1 for the correction", "known_error": "Seven anion vacancies' levels were 0.2 eV from measured ones on average."}, "notes": ["VASP then ran DD-RSH-CAM on three of the defect's structures and on the perfect cell, with the atoms held. Those are the states that were stable in r²SCAN or might become so, and the hybrid hasn't tested any other charge. The valence-band top is the perfect cell's highest level, moved by r²SCAN's step from its k-point to the true top, and the gap of 2.8 eV is DD-RSH-CAM's by our DFT code. DD-RSH-CAM's share of exact exchange falls from 100% at short range to 17% at long range, which is the inverse of the crystal's electronic permittivity, and is half way between at 0.4 Å. Where a band edge is made of d levels whose shell isn't full, DD-RSH-CAM's gap can be far too wide: by 1 to 3 eV in the monoxides from MnO to NiO (Liu et al., 2020, J. Phys.: Condens. Matter 32, 015502). In our tests it is 0.7 eV too wide in TiO₂, whose shell is empty, and in LiCoO₂, whose cobalt has no moment, it is 6.5 eV where HSE06 gives 4.2.", "The remaining notes are on the crystal's structure and ground state.", "The gap in r²SCAN is typically 20 to 30% too narrow, by our tests."], "caution": "Some of these results are doubtful; see the notes after them.", "structure": {"cell": {"a": 9.485, "b": 6.153, "c": 5.7, "beta": 117.83}, "sites": [["Mg", "8f", 0.1649, 0.0806, 0.0772], ["Nb", "4e", 0, 0.4106, 0.25], ["N", "4e", 0, 0.0995, 0.25], ["N", "8f", 0.1563, 0.4303, 0.0736]], "relaxed_in": "r²SCAN", "starting_structure": "a calculated one from the Materials Project"}, "values": {"host_band_gap_eV": 2.8, "stable_charges": [3, 2, 1, 0], "further_charges_may_be_stable": true, "transition_levels": [{"charges": "+3/+2", "above_valence_band_eV": 0.71, "below_conduction_band_eV": 2.09}, {"charges": "+2/+1", "above_valence_band_eV": 1.22, "below_conduction_band_eV": 1.58}, {"charges": "+1/0", "above_valence_band_eV": null, "below_conduction_band_eV": null}]}, "ground_state": {"method": "r²SCAN", "program": "our DFT code", "energy_above_hull_meV_per_atom": 0, "magnetic_order": "none"}, "notes_on_the_results": {"notes": ["Charges from +3 to +1 were calculated, in a supercell of 72 atoms whose images lie 9.5 Å apart. There, at one mean-value k-point, away from Γ, VASP relaxed seven defect structures with PBEsol, and then, with r²SCAN, the best at each charge that the defect held. A relaxation stops, often at its first step in the second functional, once it is predicted to gain under 4 meV more in the first or 8 meV in the second, and that gain is counted. One that runs out of steps may have up to 50 meV left. The size correction (after Kumagai and Oba) uses a static permittivity of 11 to 76 by axis. Of two sites it is on the one that is lowest at a charge of +3, by 0.12 eV in PBEsol. Its other charges were started only there, and on another site its levels may differ.", "As the Fermi level rises through the gap, the defect's charge goes from +3 to +2, then +1, then 0. (+3/+2) lies 0.71 eV above the valence-band top and 2.09 eV below the conduction-band bottom. (+2/+1) lies 1.22 eV above the valence-band top and 1.58 eV below the conduction-band bottom. (+1/0) isn't settled: at a charge of 0, its electron might trap itself in so polar a crystal, and no distortion that would trap it was calculated. It isn't known whether the defect can turn negative.", "Counting from the valence-band top, the study from r²SCAN's energies, in HSE06's gap of 2.3 eV, has (+3/+2) at 0.35 eV; (+2/+1) at 0.93 eV; (+1/0) not settled. That puts (+3/+2) 1.96 eV and (+2/+1) 1.38 eV below HSE06's conduction-band bottom.", "At a charge of +3, its 2 nearest Nb (at first 2.00 to 2.15 Å away) move about 0.2 Å outwards, and its 3 nearest Mg (at first 2.13 to 2.23 Å away) move about 0.25 Å outwards. At a charge of +2, with one unpaired electron and 51% of the atoms' spin on one Nb, its 2 nearest Nb (at first 2.00 to 2.15 Å away) move about 0.15 Å outwards, and its 3 nearest Mg (at first 2.13 to 2.23 Å away) move about 0.15 Å outwards. At a charge of +1, its 2 nearest Nb (at first 2.00 to 2.15 Å away) move about 0.05 Å outwards, and its 3 nearest Mg (at first 2.13 to 2.23 Å away) move about 0.05 Å outwards.", "At a charge of +1, DD-RSH-CAM leaves a force of 0.8 eV/Å, net of any in the perfect cell, on an atom, so that state might gain up to some tenths of an eV by relaxing."]}, "run_times": {"this_property": ["Our DFT code, r²SCAN DFPT permittivity and Born charges with their ground state (12 atoms, 105 k-points, further k-points of its own for the field's response): 18 s on 4 vCPUs (Intel Xeon 6975P-C).", "Our DFT code, RPA@r²SCAN dielectric matrix at one q-point with its ground state (12 atoms, 4 k-points, 1,320 empty bands, 150 eV screening cutoff): 21 s on 16 vCPUs (Intel Xeon).", "Our DFT code, DD-RSH-CAM single point (12 atoms, 60 k-points): 35 s on 16 vCPUs (AMD EPYC).", "Our DFT code, DD-RSH-CAM's screened stand-in single point with band energies (12 atoms, 60 k-points, bands at 5 k-points): 35 s on 16 vCPUs (AMD EPYC).", "Our DFT code, r²SCAN single point (12 atoms, 60 k-points): 6 s on 4 vCPUs (Intel Xeon 6975P-C).", "Our DFT code, HSE06 single point with band energies (12 atoms, 60 k-points, bands at 5 k-points): 46 s on 16 vCPUs (AMD EPYC).", "Our DFT code, r²SCAN single point with band energies (12 atoms, 5×5×5 k-mesh, bands at 4 k-points): 9 s on 4 vCPUs (AMD EPYC).", "Our DFT code, r²SCAN DFPT Γ-point phonons, permittivity and Born charges with their ground state (12 atoms, 105 k-points, further k-points of its own for the field's response): 44 s on 16 vCPUs (Intel Xeon).", "pydefect, finite-size charge corrections, 13 runs: 2 to 4 s each on 4 vCPUs, summing to 41 s.", "Its runs, timed or not, include those on the perfect crystal, and the semilocal search for the defect's structures."]}}